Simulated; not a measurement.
{"formula": "PrMnO3", "space_group": "Pnma", "property": "magnetic ground state among collinear orders", "method": {"name": "r²SCAN", "program": "our DFT code", "known_error": "On oxides and halides that come out as metals without a U in our tests, it told rightly whether a magnet has a net moment or is an antiferromagnet in 25 of 44, and gave moments to 32 of 38 that have no magnetic order. Its competing phases and elements may have used any of our builds. Put on one zero, their energies agreed within 0.13 meV per atom in nine of ten, but about one magnetic run in fifty ended in another state."}, "notes": ["The moments are spins alone, and a site's is that within a sphere whose radius is about 0.4 of its atom's shortest bond.", "A label such as O1 counts that element's sites, in the structure's order.", "The polarisation is averaged over about 0.1 eV.", "Pr is calculated as trivalent, with its 4f electrons held in the core, so their moment and levels are left out. Its PAW file is pslibrary's, regenerated with an added f projector that was set by agreement with VASP.", "Without a U, r²SCAN can turn an insulating oxide or halide with moments into a metal.", "r²SCAN can give a metal moments that are too large, or that the real one lacks, and can choose the wrong order."], "caution": "Some of these results are doubtful; see the notes after them.", "values": {"magnetic_order_without_4f_moments": "ferromagnetic", "kind_of_order_is_decided_in_this_method": true, "net_moment_without_4f_moments_μB_per_formula_unit": 4.0, "magnetisation_without_4f_moments_T": 0.78, "site_moments_without_4f_moments_μB": {"Mn": 3.39, "O1": 0.04, "O2": 0.04}, "spin_polarisation_at_fermi_level_percent_without_4f_moments": 100, "whole_band_gap_of_the_insulating_spin_eV": 3.73, "list_of_orders": [{"order": "parallel spins", "energy_meV_per_magnetic_atom": 0}, {"order": "spins opposed in none of the Mn–Mn pairs at 3.89 Å, 1/4 at 3.91 Å and half at 5.49 Å", "energy_meV_per_magnetic_atom": 30}, {"order": "spins opposed in half of the Mn–Mn pairs at 3.89 Å, none at 3.91 Å and none at 5.49 Å", "energy_meV_per_magnetic_atom": 30}, {"order": "spins opposed in none of the Mn–Mn pairs at 3.89 Å, half at 3.91 Å and none at 5.49 Å", "energy_meV_per_magnetic_atom": 66}, {"order": "spins opposed in all of the Mn–Mn pairs at 3.89 Å, all at 3.91 Å and none at 5.49 Å", "energy_meV_per_magnetic_atom": 364}]}, "structure": {"cell": {"a": 5.559, "b": 7.8, "c": 5.488}, "sites": [["Pr", "4c", 0.0418, 0.25, 0.4903], ["Mn", "4a", 0, 0, 0], ["O", "4c", 0.4847, 0.25, 0.5759], ["O", "8d", 0.2136, 0.5411, 0.717]], "relaxed_in": "r²SCAN", "starting_structure": "a measured one from the Crystallography Open Database"}, "measured": ["The measured magnetic order of its Mn atoms is antiferromagnetic, in an A-type pattern, at low temperature (quoted by Mansouri et al., Scientific Reports, 2017).", "A real order can be non-collinear, or repeat over a longer distance than any of the few arrangements that are calculated."], "ground_state": {"method": "r²SCAN", "program": "our DFT code", "energy_above_hull_meV_per_atom": 0}, "notes_on_the_results": {"notes": ["By their coarse meshes of k-points, the list's energies can be several meV off.", "The pairs that O bridges at over 140° are Mn–O–Mn at 3.90 Å (155 to 156°).", "This is the lowest state found from 22 collinear starts. The list's distances and energies, per Mn, are from rougher runs with fewer k-points, on the structure relaxed from parallel spins. The list leaves out further states, from +69 up.", "It is a half-metal, with its gap in the minority spin."]}}